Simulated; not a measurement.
{"reaction": "[Pd(H₂O)₄]²⁺ + I⁻ ⇌ [PdI(H₂O)₃]⁺ + H₂O", "what": "Binding of I⁻, to give Pd(II) with 1 × iodide, at a net charge of +1", "ligand": {"name": "iodide", "as_a_neutral_molecule": "HI", "SMILES_without_its_movable_protons,_and_with_its_donors_numbered": "[I-:1]"}, "about": "An equilibrium in water at 25 °C and infinite dilution, of the sort that decides what wet etches, cleans and polishes dissolve and keep in solution. A complex here has one central atom, and is given in its lowest form found, with whatever number of bound waters that has. Ions and ligands are crossed to fill series, so many of these species would really precipitate, polymerise or react further, or form too slowly to be seen, and none of that is considered.", "series": ["Binding of I⁻, to give M(II) with 1 × iodide, at a net charge of +1", "Binding of L, with a charge of −1, to give Pd(II) with 1 × L, at a net charge of +1", "Binding of I⁻, to give Pd(II) with n × iodide, at a net charge of +2 − n"], "method": {"solvent": "There are two models of the water, both inside a continuum. The fuller one gives each solute 12 explicit outer waters, beyond any that are bound to its centre. The other has no outer waters. The continuum has no hydrogen bonds, and hydrates small or highly charged ions too weakly, so without outer waters a reaction that neutralises charge is often too favourable by many powers of ten.", "structures": "The learned potential OrbMol-v2, with a cheap continuum and corrections from DFT, searched the number of bound waters, the donors, the protons' places, the shape and the conformation. The lowest forms were then relaxed in B3LYP-D4 by PySCF, in C-PCM water with SMD's radii, with def2-SVP on H to F, def2-TZVP on heavier atoms (less the main groups' f functions), and diffuse functions on N, chalcogens and halogens. They were ranked by their free energy in ωB97M-V, the main method, less 8 kJ/mol for each bound water, which is our estimate of its gain from outer waters. The lowest was given outer waters, as were any close second and any likely form with one or two more bound waters, which may last only among outer ones. The lowest of those was then taken, by that method and the potential's vibrations, or by DFT's own where those were in doubt. It's used in every method. The model with no outer waters uses the form from which that cluster was begun, which needn't be its own lowest. Except under its clusters, a species is described below as it is with no outer waters.", "outer_waters": "The learned potential searched about 250 arrangements of the outer waters on that form, and B3LYP-D4 relaxed the whole of the likeliest cluster in which the solute keeps its protons and ligands. Its vibrations are from one-sided differences of DFT's forces, less the potential's estimate of their anharmonic error. A solute X has the chemical potential of X(H₂O)₁₂, less that of (H₂O)₁₂ at a twelfth of the liquid's concentration. One minimum so stands for the liquid's many arrangements. Bound waters may come off as it relaxes, which leaves more than 12 outer ones, and those further ones are subtracted at water's own chemical potential. The solute's conformation isn't searched again among the waters, so it may keep an inner hydrogen bond that they would really open. A free ligand, or an ion with only water's ligands, usually has the mean of two or three independent searches. Any CCSD(T) value with outer waters is ωB97M-V's, plus what CCSD(T) changes in the reaction without them, in which each proton is for this counted as H₃O⁺ less H₂O. There is none if a species has another form among the waters.", "free_energies": "All methods share the terms for nuclear motion: a rigid rotor with B3LYP-D4's unscaled harmonic vibrations, from differences of its forces, with Grimme's free-rotor entropy for modes under about 100 cm⁻¹. Small imaginary wavenumbers, which waters' nearly free turns often give, count as real. The terms include the spin's multiplicity and the symmetry number, which for a complex and its clusters is that of its donors on the nearest ideal polyhedron, halved if it's chiral and its ligand isn't. A linear complex has the whole molecule's, if that is larger. Other forms, conformers and orbital degeneracy aren't counted. Solutes are at 1 mol/L, and water is the pure liquid.", "energies": "Final energies are single points by PySCF, in the def2-TZVPD basis with density fitting, in SMD's continuum of water at 25 °C, with SMD18's radii for Br and I and at least 2 Å for each metal. Elements past Kr have def2's scalar-relativistic core potentials, and there is no other relativity, no spin–orbit coupling and no counterpoise correction. The second continuum is C-PCM, with 1.2 times the van der Waals radii (1.32 Å for H, and at least 2.4 Å for metals) and no surface tensions. The values in a vacuum are on the same structures. There most ions with two or more negative charges don't bind their last electrons, which only the basis holds in. CCSD(T) is a composite estimate of its basis limit in a vacuum, with ωB97M-V's solvation energy added: Hartree–Fock in quadruple zeta, MP2's correlation extrapolated from triple and quadruple zeta (both by PySCF), and Psi4's DLPNO-CCSD(T) less its local MP2 in triple zeta, with its normal cut-offs, but for a tight one on pairs and looser ones on triples. The bases are jun-cc-pV(n+d)Z for H, B to F and Al to Cl, cc-pwCVnZ for the d block, and aug-cc-pwCVnZ less its highest diffuse shell for the heavier p block, with core potentials from Cu on. The d block's outer cores and the heavier p block's d shells are correlated, and other cores are frozen. On 14 small reactions of ours, the local approximation was 0.014 eV (0.6% of their mean size) from canonical CCSD(T) on average, and at most 0.04 eV (3%), and bound every complex a little too weakly.", "water": "With outer waters, a water molecule's chemical potential is the step from (H₂O)₁₂ to (H₂O)₁₃, by the means of about 16 searches of each. Without them, it's that of one molecule in the continuum, at 55.34 mol/L.", "properties": "Charges, spins and Wiberg's bond orders are of ωB97M-V's orbitals in SMD, in intrinsic atomic orbitals that are built on the free atoms' Hartree–Fock orbitals. The frontier levels are that calculation's too, where the lowest empty one is often a diffuse state, and the dipole is about the centre of mass.", "tests": "Of 464 species that were searched again with twice the starts, 13 came out over 14 kJ/mol lower with outer waters, which is 2.5 powers of ten in a constant, and 13 as much higher. The largest fall was 25 kJ/mol. Of 925 searches of outer waters on ions that had several, 1 ended over 25 kJ/mol above their middle one, or the lower of two. Such a stray is left out, but wouldn't be noticed in a complex with a ligand, which nearly always has only one. In 189 reactions with no outer waters, ωB97M-V/def2-QZVPPD was 2.9 kJ/mol from the main method on average (4.2% of their free energies' mean size). In 189 reactions with no outer waters, ωB97M-V by Psi4 was 0.9 kJ/mol from the main method on average (1.3% of their free energies' mean size).", "runs": "The runs below include those on rival forms, whose warnings needn't apply to the forms that are used."}, "doubts": ["Some of these results are doubtful; see the notes after them."], "results": [{"model": "with 12 outer waters", "equation": "[Pd(H₂O)₄]²⁺ + I⁻ ⇌ [PdI(H₂O)₃]⁺ + H₂O", "known_error": "Against 553 binding constants that were measured, or follow from measured constants, ωB97M-V's values with 12 outer waters were 2.5 powers of ten off on average (50% of their mean size), with a mean error of +1.8. The other methods' average misses were: PBE0-D3(BJ) 3.3, r²SCAN-D4 2.9, CCSD(T) 2.5 (on 131). Between like-charged cases that differ only in the ion or the ligand, the 2741 changes were off by 67% of their measured mean size, and 92% of the 1754 of a power of ten or more had the right sign. Within one oxidation state, the 2708 changes were off by 67% of their measured mean size, and 92% of the 1736 of a power of ten or more had the right sign. The check of ωB97M-V, whose marks were 2 powers of ten, 50% and 85%, was missed. For the 270 with a ligand that we class, like this one, as binding by one donor, the mean error was +0.3, with a standard deviation of 1.9. For the 137 with this case's charges, the mean error was +1.3, with a standard deviation of 2.0. For the 11 with this ion, the mean error was +0.3, with a standard deviation of 1.9. For the 4 with this ligand, the mean error was −0.8.", "scatter": "Independent searches of one solute's outer waters scatter by about 6 kJ/mol, which here is a standard deviation of about 1.3 in the value.", "log₁₀ K of binding": {"ωB97M-V": 7.0, "PBE0-D3(BJ)": 7.9, "r²SCAN-D4": 8.5, "CCSD(T)": 10.4}, "agreement": "The 4 methods agree in sign, and span 3.4, or 49% of ωB97M-V's value. They share the structures and the model of the water, whose errors aren't in that spread."}, {"model": "with no outer waters", "equation": "[Pd(H₂O)₄]²⁺ + I⁻ ⇌ [PdI(H₂O)₃]⁺ + H₂O", "known_error": "Against 553 binding constants that were measured, or follow from measured constants, ωB97M-V's values with no outer waters were 9.3 powers of ten off on average (185% of their mean size), with a mean error of +9.3. The other methods' average misses were: PBE0-D3(BJ) 10.0, r²SCAN-D4 10.1, LC-ωPBE-D3(BJ) 10.4, CCSD(T) 9.1 (on 188). Between like-charged cases that differ only in the ion or the ligand, the 2741 changes were off by 121% of their measured mean size, and 93% of the 1754 of a power of ten or more had the right sign. Within one oxidation state, the 2708 changes were off by 120% of their measured mean size, and 93% of the 1736 of a power of ten or more had the right sign. The check of ωB97M-V, whose marks were 2 powers of ten, 50% and 85%, was missed. For the 270 with a ligand that we class, like this one, as binding by one donor, the mean error was +6.9, with a standard deviation of 5.1. For the 137 with this case's charges, the mean error was +7.7, with a standard deviation of 4.2. For the 11 with this ion, the mean error was +6.0, with a standard deviation of 3.2. For the 4 with this ligand, the mean error was +4.8.", "log₁₀ K of binding": {"ωB97M-V": 14.3, "PBE0-D3(BJ)": 16.3, "r²SCAN-D4": 16.2, "LC-ωPBE-D3(BJ)": 14.6, "CCSD(T)": 17.6}, "agreement": "The 5 methods agree in sign, and span 3.3, or 23% of ωB97M-V's value. They share the structures and the model of the water, whose errors aren't in that spread.", "in_another_continuum": {"ωB97M-V in C-PCM": 16.5}}], "free_energy's_parts_kJ_per_mol": {"ωB97M-V energy in a vacuum": -916.3, "ωB97M-V SMD solvation": 849.8, "B3LYP-D4 nuclear motion, with spin and symmetry": -14.8, "total with no outer waters": -81.4, "ωB97M-V change to the model with outer waters": 41.3, "total with 12 outer waters": -40.1}, "species": [{"species": "[Pd(H₂O)₄]²⁺", "spin": "singlet", "spins_tried": ["singlet"], "coordination_number": 4, "shape": "square planar", "bonds_to_the_centre": [{"donor": "H₂O", "B3LYP-D4_lengths_Å": [2.037, 2.037, 2.039, 2.039], "ωB97M-V_bond_orders": [0.34, 0.34, 0.33, 0.33]}], "ωB97M-V_charges_e": {"Pd": 1.11, "H₂O, on average": 0.22}, "most_positive_proton": {"on": "O", "ωB97M-V_charge_e": 0.457, "B3LYP-D4_bond_length_Å": 0.976}, "ωB97M-V_levels_eV": {"highest filled": -11.048, "lowest empty": -1.159}, "ωB97M-V_dipole_D": 3.67, "ωB97M-V_SMD_solvation_energy_kJ_per_mol": -980.7, "CCSD_T1_diagnostic": 0.0158, "B3LYP-D4_zero_point_energy_kJ_per_mol": 270.7, "B3LYP-D4_symmetric_stretch_of_the_bonds_to_the_centre_cm⁻¹": 446, "symmetry_number": 8, "searched": {"relaxations by the learned potential": 264, "constitutions ranked by DFT": 4, "forms that DFT began to relax": 5}, "its_clusters_with_outer_waters": [{"hydrogen_bonds_given_to_the_outer_waters": 8, "hydrogen_bonds_taken_from_them": 2, "ωB97M-V_charge_on_them_e": 0.71, "B3LYP-D4_bonds_to_the_centre_Å": {"H₂O": [2.032, 2.036, 2.036, 2.044]}, "ωB97M-V_chemical_potential_less_that_with_no_outer_waters_kJ_per_mol": -66.3}, {"hydrogen_bonds_given_to_the_outer_waters": 8, "hydrogen_bonds_taken_from_them": 2, "ωB97M-V_charge_on_them_e": 0.65, "B3LYP-D4_bonds_to_the_centre_Å": {"H₂O": [2.03, 2.038, 2.04, 2.048]}, "ωB97M-V_chemical_potential_less_that_with_no_outer_waters_kJ_per_mol": -47.0}, {"hydrogen_bonds_given_to_the_outer_waters": 8, "hydrogen_bonds_taken_from_them": 2, "ωB97M-V_charge_on_them_e": 0.74, "B3LYP-D4_bonds_to_the_centre_Å": {"H₂O": [2.034, 2.034, 2.035, 2.043]}, "ωB97M-V_chemical_potential_less_that_with_no_outer_waters_kJ_per_mol": -60.4}]}, {"species": "I⁻", "spin": "singlet", "ωB97M-V_most_negative_donor's_charge_e": -1.0, "ωB97M-V_levels_eV": {"highest filled": -8.031, "lowest empty": 1.075}, "ωB97M-V_dipole_D": 0.0, "ωB97M-V_SMD_solvation_energy_kJ_per_mol": -234.9, "CCSD_T1_diagnostic": 0.0065, "B3LYP-D4_zero_point_energy_kJ_per_mol": 0.0, "symmetry_number": 1, "its_clusters_with_outer_waters": [{"hydrogen_bonds_given_to_the_outer_waters": 0, "hydrogen_bonds_taken_from_them": 4, "ωB97M-V_charge_on_them_e": -0.2, "ωB97M-V_chemical_potential_less_that_with_no_outer_waters_kJ_per_mol": -5.4}, {"hydrogen_bonds_given_to_the_outer_waters": 0, "hydrogen_bonds_taken_from_them": 5, "ωB97M-V_charge_on_them_e": -0.24, "ωB97M-V_chemical_potential_less_that_with_no_outer_waters_kJ_per_mol": -13.8}, {"hydrogen_bonds_given_to_the_outer_waters": 0, "hydrogen_bonds_taken_from_them": 4, "ωB97M-V_charge_on_them_e": -0.22, "ωB97M-V_chemical_potential_less_that_with_no_outer_waters_kJ_per_mol": -7.8}]}, {"species": "[PdI(H₂O)₃]⁺", "spin": "singlet", "spins_tried": ["singlet"], "coordination_number": 4, "shape": "square planar", "opposite_each_other": ["H₂O and H₂O", "H₂O and I"], "bonds_to_the_centre": [{"donor": "I", "B3LYP-D4_lengths_Å": [2.61], "ωB97M-V_bond_orders": [0.68]}, {"donor": "H₂O", "B3LYP-D4_lengths_Å": [2.048, 2.051, 2.144], "ωB97M-V_bond_orders": [0.32, 0.31, 0.2]}], "ωB97M-V_charges_e": {"Pd": 0.86, "I": -0.44, "H₂O, on average": 0.19}, "most_positive_proton": {"on": "O", "ωB97M-V_charge_e": 0.454, "B3LYP-D4_bond_length_Å": 0.975}, "ωB97M-V_levels_eV": {"highest filled": -9.239, "lowest empty": -1.345}, "ωB97M-V_dipole_D": 14.09, "ωB97M-V_SMD_solvation_energy_kJ_per_mol": -335.0, "CCSD_T1_diagnostic": 0.0207, "B3LYP-D4_zero_point_energy_kJ_per_mol": 202.2, "symmetry_number": 2, "searched": {"relaxations by the learned potential": 132, "constitutions ranked by DFT": 2, "forms that DFT began to relax": 6}, "B3LYP-D4_harmonic_wavenumbers_cm⁻¹": "56 91 117 122 139 167 172 181 231 355 413 450 578 620 637 695 757 801 1584 1591 1600 3696 3700 3717 3766 3770 3790", "B3LYP-D4_atoms_Å": "Pd 0.000 0.000 0.000; I 1.568 -1.462 -1.489; O -0.817 0.934 -1.629; O 0.812 -0.816 1.698; O -1.258 1.194 1.261; H -2.049 0.703 1.546; H 0.852 -1.790 1.701; H -1.572 0.439 -1.999; H -1.597 1.975 0.789; H -0.204 1.073 -2.373; H 0.301 -0.569 2.491", "its_clusters_with_outer_waters": [{"hydrogen_bonds_given_to_the_outer_waters": 6, "hydrogen_bonds_taken_from_them": 4, "ωB97M-V_charge_on_them_e": 0.43, "B3LYP-D4_bonds_to_the_centre_Å": {"I": [2.623], "H₂O": [2.04, 2.041, 2.126]}, "ωB97M-V_chemical_potential_less_that_with_no_outer_waters_kJ_per_mol": -34.6}], "the_first_cluster's_B3LYP-D4_atoms_Å": "Pd 0.000 0.000 0.000; I 1.179 -1.740 -1.570; O -0.271 1.323 -1.530; O 0.233 -1.200 1.634; O -0.854 1.490 1.253; H -1.268 1.168 2.113; H 0.910 -1.945 1.579; H -0.281 0.970 -2.466; H -1.539 2.009 0.750; H 0.481 2.007 -1.460; H 0.548 -0.627 2.407; O 4.157 -1.447 2.362; H 3.979 -0.671 1.773; H 5.076 -1.708 2.197; O 1.054 0.332 3.602; H 1.441 1.097 3.133; H 1.797 -0.087 4.111; O 2.045 -3.095 1.786; H 2.872 -2.582 1.963; H 2.210 -3.560 0.951; O 4.122 2.013 -1.638; H 4.169 1.383 -2.373; H 4.023 1.456 -0.833; O 3.103 -0.944 4.833; H 3.681 -0.377 5.365; H 3.610 -1.131 4.005; O 1.614 3.065 -1.118; H 2.489 2.732 -1.432; H 1.676 2.996 -0.141; O 3.405 0.565 0.667; H 2.783 0.019 0.156; H 2.833 1.238 1.099; O 1.642 2.519 1.715; H 1.725 3.330 2.239; H 0.678 2.335 1.627; O -2.478 2.711 -0.485; H -2.401 3.676 -0.540; H -1.827 2.363 -1.130; O -1.731 0.651 3.594; H -2.051 -0.255 3.373; H -0.805 0.517 3.885; O -0.443 0.479 -4.037; H 0.242 -0.163 -4.285; H -0.338 1.210 -4.668; O -2.328 -1.860 2.563; H -1.424 -1.808 2.183; H -2.309 -2.624 3.158"}], "notes_on_the_results": {"doubts": ["[Pd(H₂O)₄]²⁺: In a cluster with outer waters: It has an imaginary wavenumber of 133i cm⁻¹, which was counted as real, so it may not be a minimum."]}, "run_times": ["a search by a learned potential (OrbMol-v2, with a cheap continuum), with single points by B3LYP-D4 in C-PCM water in PySCF, 2 runs (3 to 13 atoms): 18 to 76 s each on 8 vCPUs (AMD EPYC).", "relaxation of the likeliest forms by B3LYP-D4 in C-PCM water, in PySCF, 3 runs (3 to 13 atoms): 17 to 424 s each on 4 vCPUs (AMD EPYC).", "a search by a learned potential (OrbMol-v2, with a cheap continuum), with single points and forces by B3LYP-D4 in C-PCM water in PySCF, 2 runs (11 to 13 atoms): 75 to 104 s each on 8 vCPUs (AMD EPYC, Intel Xeon).", "vibrations by B3LYP-D4 in C-PCM water, in PySCF, 4 runs (3 to 13 atoms): 5 to 352 s each on 4 vCPUs (AMD EPYC).", "def2-TZVPD single points in PySCF, in four functionals in SMD water, and in ωB97M-V also in C-PCM and a vacuum, 10 runs (1 to 13 atoms): 9 to 328 s each on 4 vCPUs (AMD EPYC, Intel Xeon).", "a search of outer waters by a learned potential (OrbMol-v2, with a cheap continuum), 7 runs (37 to 49 atoms): 407 to 818 s each on 32 vCPUs (AMD EPYC, Intel Xeon).", "relaxation with outer waters by B3LYP-D4 in C-PCM water, in PySCF, 7 runs (37 to 49 atoms): 264 to 1,097 s each on 16 vCPUs (AMD EPYC, Intel Xeon).", "vibrations with outer waters by B3LYP-D4 in C-PCM water, in PySCF, 11 runs (37 to 49 atoms): 628 to 1,840 s each on 32 vCPUs (AMD EPYC, Intel Xeon).", "def2-TZVPD single points in PySCF, in three functionals in SMD water, 4 runs (47 to 49 atoms): 874 to 1,022 s each on 16 vCPUs (AMD EPYC, Intel Xeon).", "single point by B3LYP-D4 in C-PCM water, in PySCF (1 atoms): 11 s on 4 vCPUs (Intel Xeon).", "def2-TZVPD single points in PySCF, in three functionals in SMD water, 3 runs (37 atoms): 615 to 781 s each on 8 vCPUs (AMD EPYC).", "relaxation of the likeliest forms by B3LYP-D4 in C-PCM water, in PySCF (11 atoms): 128 s on 8 vCPUs (AMD EPYC)."]}